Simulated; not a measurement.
{"formula": "SrRuF5", "space_group": "C2/c", "property": "orbital make-up of the electronic states", "method": {"name": "r²SCAN, with Löwdin's projections of the states", "program": "our DFT code", "known_error": "In our tests on 61 crystals, our DFT code and VASP agreed within 0.05 eV on a centre and 1 point on a share nine times in ten, but another choice of orbitals often changes a share by 10 to 60% of itself, and typically moves a centre by 0.1 eV, or by 0.3 for an early metal's d and 0.7 for a metal's p."}, "notes": ["Our DFT code projects the states on free atoms' orbitals, made orthogonal by Löwdin's method, and our own script averages over energy, so counts and shares are approximate.", "A shell's centre is the mean energy of the middle 80% of its filled states, over all its element's atoms, and its marks are the means around their 10% and 90% points. Its count includes its share of the bonds, so a formally empty shell has one too.", "What a shell has below the lowest energy that is counted, as in the 2s bands of N, O and F, is left out, so its count can be short.", "Energies are from the valence-band top, and states are counted down to −12 eV. A shell may have gaps between its marks, so its centre is a mean and needn't be a level. Weight in a distant band can pull a mark far out, and the centre too.", "The shares of the highest filled and the lowest empty state are means over any states that are degenerate with them. Those within 0.3 eV can differ, since a flatter band nearby can outweigh that state.", "The rest of the states lies in shells that aren't named, such as most elements' outer s, or in no orbital, as between the atoms. Most metals' empty p shells aren't projected on, so their neighbours' counts and shares take in part of that weight.", "The empty d shell of Sr is projected on for the shares, and not for the counts.", "The d shell of Sr is wide enough to take in part of the neighbours' states, so its weight in the filled states can be too high.", "The remaining notes are on the crystal's structure and ground state.", "r²SCAN can choose the wrong magnetic order, or give one to a crystal that really has none."], "caution": "The crystal's structure or ground state is in some doubt; see the notes after the results.", "structure": {"cell": {"a": 9.497, "b": 6.801, "c": 7.944, "beta": 114.76}, "sites": [["Sr", "4e", 0, 0.4532, 0.25], ["Ru", "4a", 0, 0, 0], ["F", "4e", 0, 0.0842, 0.25], ["F", "8f", 0.0108, 0.2898, 0.9712], ["F", "8f", 0.2261, 0.0187, 0.6158]], "relaxed_in": "r²SCAN", "starting_structure": "a calculated one from the Alexandria database"}, "values": {"filled_shells": {"Ru 4d": {"electrons_per_atom": 6.0, "centre_eV": -2.48, "lower_mark_eV": -7.1, "upper_mark_eV": -0.2}, "F 2p": {"electrons_per_atom": 5.6, "centre_eV": -5.5, "lower_mark_eV": -7.1, "upper_mark_eV": -4.2}}, "shares_within_0.3_eV_of_the_valence_band_top_percent": {"Ru 4d": 78, "F 2p": 20, "Sr 4d": 1, "the rest": 1}, "shares_within_0.3_eV_of_the_conduction_band_bottom_percent": {"Ru 4d": 83, "F 2p": 15, "Sr 4d": 1, "the rest": 1}, "shares_of_the_highest_filled_state_percent": {"Ru 4d": 77, "F 2p": 21, "the rest": 2}, "shares_of_the_lowest_empty_state_percent": {"Ru 4d": 82, "F 2p": 15, "Sr 4d": 2, "the rest": 1}}, "ground_state": {"method": "r²SCAN", "program": "our DFT code", "energy_above_hull_meV_per_atom": 51, "magnetic_order": "antiferromagnetic"}, "notes_on_the_results": {"notes": ["The remaining notes are on the crystal's structure and ground state.", "Without a U, the gap in r²SCAN of a compound with moments on an open d shell can be several times too narrow.", "The ground state leaves out spin–orbit coupling, which is strong on Ru, and can change or remove the moments, and with them the order and any gap."]}, "run_times": {"this_property": ["Our DFT code, r²SCAN single point with density of states, 2 runs (14 atoms, 144 k-points, 968-point k-mesh for the density of states, spin-polarised): 2.0 to 2.3 min each on 16 vCPUs (AMD EPYC).", "Of these, the runs added for the analysis of the shells (methods run: r²SCAN) used 33 vCPU-minutes.", "Of these, the runs added for the analysis of the band edges (methods run: r²SCAN) used 37 vCPU-minutes.", "A calculation may also rest on runs that weren't added for it."]}}